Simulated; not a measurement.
{"series": "Al(CH2CHCH2)* → Al* + CH2CHCH2*, on the clean faces of conductors", "what_changes": "the face", "about": "These values are gathered from the members' own records, and the series may have further members that aren't given here. A pair of members is compared in the methods that have both. The methods disagree on it if two put it in opposite orders, each by more than any stated margin, and it's otherwise too close to tell if one is within that margin. Signs are counted likewise. A percentage is null where the mean size is within the margin. Agreement between methods doesn't show that they're right.", "quantities": [{"quantity": "the reaction's energy, in eV", "methods_and_checks": ["Plane-wave PAW DFT. rev-vdW-DF2 made the structures and vibrations, from starts that learned potentials proposed, and r²SCAN+rVV10, optB88-vdW and RPBE are single points on those structures. optB88-vdW is close kin to rev-vdW-DF2, so their agreement shows little, and RPBE has no dispersion, so it binds large fragments too weakly. A star marks what is adsorbed. Each fragment is alone in its cell on a clean face, where a film that grows is crowded and rough. Energies are electronic, with no zero-point energy unless they say so. Against 9 binding energies of H, O and small molecules on Ru, Rh and Ir, derived from measurements, the mean absolute error was 0.33 eV (29% of the mean size) in rev-vdW-DF2, 0.49 (43%) in r²SCAN+rVV10, 0.33 (29%) in optB88-vdW and 0.29 (25%) in RPBE. In rev-vdW-DF2, all of them were too strong. RPBE's error is mostly that of NH₃ and two alkanes, which it binds too weakly or not at all. In rev-vdW-DF2, 7 differences between them of over 0.2 eV (0.61 on average) were 25% off, and 100% had the right sign. So rev-vdW-DF2 missed our pass mark (0.2 eV and 25%, with differences under 50% off and 85% right in sign). Trends between faces are barely tested. No measured case had a halogen, a precursor or a large ligand, or was on Mo or a compound. In all 26 whole reactions that were checked against tabulated enthalpies (of metal halides, carbonyls and RuO₄), all four methods put the way from the gaseous precursor to the film too far uphill, by a mean 1.6 to 1.9 eV a molecule (47% to 57% of the mean size). Their spread doesn't show this error, and how it's shared among the steps is unknown."], "members": [{"member": "CoAl(110)", "rev-vdW-DF2": 0.16, "r²SCAN+rVV10": 0.31, "optB88-vdW": 0.12, "RPBE": 0.25}, {"member": "IrAl(110)", "rev-vdW-DF2": -0.18, "r²SCAN+rVV10": -0.14, "optB88-vdW": -0.12, "RPBE": -0.08}, {"member": "NiAl(100)", "rev-vdW-DF2": -0.86, "r²SCAN+rVV10": -0.84, "optB88-vdW": -0.92, "RPBE": -0.96}, {"member": "NiAl(110)", "rev-vdW-DF2": 0.75, "r²SCAN+rVV10": 0.86, "optB88-vdW": 0.81, "RPBE": 1.18}, {"member": "Ni₂Al₃(10-11)", "rev-vdW-DF2": -0.68, "r²SCAN+rVV10": -0.66, "optB88-vdW": -0.7, "RPBE": -0.65}, {"member": "RhAl(110)", "rev-vdW-DF2": -0.05, "r²SCAN+rVV10": -0.02, "optB88-vdW": 0.08, "RPBE": 0.44}], "agreement": {"margin": 0.05, "all methods but RPBE": {"on_each_member's_sign": {"agree": 5, "disagree": 0, "too_close_to_tell": 1}, "on_each_pair's_order": {"agree": 14, "disagree": 0, "too_close_to_tell": 1}}, "all methods": {"on_each_member's_sign": {"agree": 5, "disagree": 0, "too_close_to_tell": 1}, "on_each_pair's_order": {"agree": 14, "disagree": 1}}, "r²SCAN+rVV10 against rev-vdW-DF2": {"on_each_member's_sign": {"agree": 5, "disagree": 0, "too_close_to_tell": 1}, "on_each_pair's_order": {"agree": 15, "disagree": 0}, "mean_difference": 0.0617, "mean_absolute_difference_as_percent_of_the_mean_size": 13.8, "mean_absolute_difference_in_changes_between_members_as_percent_of_their_mean_size": 8.7}, "optB88-vdW against rev-vdW-DF2": {"on_each_member's_sign": {"agree": 5, "disagree": 0, "too_close_to_tell": 1}, "on_each_pair's_order": {"agree": 14, "disagree": 0, "too_close_to_tell": 1}, "mean_difference": 0.0217, "mean_absolute_difference_as_percent_of_the_mean_size": 13.8, "mean_absolute_difference_in_changes_between_members_as_percent_of_their_mean_size": 12.4}, "RPBE against rev-vdW-DF2": {"on_each_member's_sign": {"agree": 5, "disagree": 0, "too_close_to_tell": 1}, "on_each_pair's_order": {"agree": 14, "disagree": 1}, "mean_difference": 0.173, "mean_absolute_difference_as_percent_of_the_mean_size": 46.3, "mean_absolute_difference_in_changes_between_members_as_percent_of_their_mean_size": 38.9}}}, {"quantity": "the barrier, as the rise from the reactants to the highest of them, the top and the products, in eV", "methods_and_checks": ["Plane-wave PAW DFT. rev-vdW-DF2 made the structures and vibrations, from starts that learned potentials proposed, and r²SCAN+rVV10, optB88-vdW and RPBE are single points on those structures. optB88-vdW is close kin to rev-vdW-DF2, so their agreement shows little, and RPBE has no dispersion, so it binds large fragments too weakly. A star marks what is adsorbed. Each fragment is alone in its cell on a clean face, where a film that grows is crowded and rough. Energies are electronic, with no zero-point energy unless they say so. Against 15 barriers of small molecules on Ru, Rh, Ir and NiAl, derived from measurements (three are those of functionals that match molecular beams, one of them RPBE), the mean absolute error was 0.41 eV (46% of the mean size) in rev-vdW-DF2, 0.50 (55%) in r²SCAN+rVV10, 0.35 (39%) in optB88-vdW and 0.16 (18%) in RPBE. On average rev-vdW-DF2 put the 7 from the gas 0.56 eV (77%) too low, the 5 splittings on the surface 0.29 eV (31%) too low and the 3 recombinations 0.28 eV (22%) too high. In rev-vdW-DF2, 29 differences between them of over 0.2 eV (0.87 on average) were 58% off, and 86% had the right sign. So rev-vdW-DF2 missed our pass mark (0.2 eV and 25%, with differences under 50% off and 85% right in sign). RPBE met it. Trends between faces are barely tested. No measured case had a halogen, a precursor or a large ligand, or was on Mo or a silicide. In all 26 whole reactions that were checked against tabulated enthalpies (of metal halides, carbonyls and RuO₄), all four methods put the way from the gaseous precursor to the film too far uphill, by a mean 1.6 to 1.9 eV a molecule (47% to 57% of the mean size). Their spread doesn't show this error, and how it's shared among the steps is unknown."], "members": [{"member": "CoAl(110)", "rev-vdW-DF2": 0.79, "r²SCAN+rVV10": 1.11, "optB88-vdW": 0.74, "RPBE": 0.9}, {"member": "IrAl(110)", "rev-vdW-DF2": 0.68, "r²SCAN+rVV10": 0.74, "optB88-vdW": 0.72, "RPBE": 0.87}, {"member": "NiAl(100)", "note": "On a rigid slab the saddle has no imaginary mode, so its lowest one is left out of the rates. ", "rev-vdW-DF2": 0.3, "r²SCAN+rVV10": 0.39, "optB88-vdW": 0.25, "RPBE": 0.0}, {"member": "NiAl(110)", "note": "The Al–C distance is already 2.84 Å in the minimum before this saddle, which is past what counts as a bond. On a rigid slab the saddle has no imaginary mode, so its lowest one is left out of the rates.", "rev-vdW-DF2": 1.14, "r²SCAN+rVV10": 1.25, "optB88-vdW": 1.22, "RPBE": 1.67}, {"member": "Ni₂Al₃(10-11)", "note": "The Al–C distance is already 2.55 Å in the minimum before this saddle, which is past what counts as a bond.", "r²SCAN+rVV10": 0.82, "optB88-vdW": 0.59, "RPBE": 0.74}, {"member": "RhAl(110)", "rev-vdW-DF2": 0.6, "r²SCAN+rVV10": 0.66, "optB88-vdW": 0.72, "RPBE": 1.16}]}]}